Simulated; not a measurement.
{"formula": "Cu3TaSe3S", "space_group": "R3m", "property": "effective masses", "method": {"name": "r²SCAN without spin–orbit coupling or phonons, as the bare bands' conductivity masses, averaged over each edge's carriers at 300 K", "program": "The DFT code and BoltzTraP2 26.3.1", "known_error": "In our tests against HSE06 with spin–orbit coupling, r²SCAN's mean masses were 8% off for the electrons of 12 semiconductors and 13% off for the holes of nine, which were mostly too light."}, "notes": ["A carrier's mass is the harmonic mean over directions.", "The distance to the next band is the least at one k-point, among the states within 0.1 eV of the edge.", "Spin–orbit coupling on its heavy atoms can change the masses markedly.", "Coordinates of k are in the reciprocal axes of the conventional cell.", "The remaining notes are on the crystal's structure and ground state.", "r²SCAN puts Cu's and Ag's filled d levels too high, so such a compound's gap is typically 0.6 to 1.1 eV too narrow, and can close."], "structure": {"cell": {"a": 7.89, "c": 9.894}, "sites": [["Cu", "9b", 0.1637, 0.8363, 0], ["Ta", "3a", 0, 0, 0.1703], ["Se", "9b", 0.1689, 0.8311, 0.25], ["S", "3a", 0, 0, 0.9368]], "relaxed_in": "r²SCAN", "starting_structure": "a calculated one from the Materials Project"}, "values": {"electron_mass_mₑ": 1.1, "electron_masses_by_direction_mₑ": {"in the ab plane": 1.1, "along c": 1.2}, "electron_density_of_states_mass_mₑ": 2.7, "effective_density_of_conduction_states_at_300_K_per_cm3": 1.1e+20, "conduction_bottom_at": "zone-boundary point k = (0.5, 0, 0.5)", "distance_to_the_next_conduction_band_eV": 0.46, "hole_mass_mₑ": 0.9, "hole_masses_by_direction_mₑ": {"in the ab plane": 0.87, "along c": 0.95}, "hole_density_of_states_mass_mₑ": 1.1, "effective_density_of_valence_states_at_300_K_per_cm3": 2.9e+19, "valence_top_at": "zone-boundary point k = (0, 0, 1.5)", "distance_to_the_next_valence_band_eV": 0.02}, "ground_state": {"method": "r²SCAN", "program": "dft", "energy_above_hull_meV_per_atom": 0, "magnetic_order": "none"}, "run_times": {"this_property": ["r²SCAN single point with band energies (8 atoms, 54 k-points, bands at 58 k-points): 19 s on 4 vCPUs (AMD EPYC).", "r²SCAN single point with band energies, 4 runs (8 atoms, 54 k-points): from 13 s (bands at 254 k-points) to 21 s (bands at 287 k-points) on 16 vCPUs (AMD EPYC), summing to 64 s.", "BoltzTraP2, band interpolation and Boltzmann transport (8 atoms, 6 bands, 559 irreducible k-points): 8 s on 4 vCPUs (AMD EPYC).", "Together these used 19 vCPU-minutes."]}}